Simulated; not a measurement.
{"formula": "Na2Y3(TeO3)4Cl3", "space_group": "C2/c", "property": "orbital make-up of the electronic states", "method": {"name": "r²SCAN, with Löwdin's projections of the states", "program": "our DFT code", "known_error": "In our tests on 61 crystals, our DFT code and VASP agreed within 0.05 eV on a centre and 1 point on a share nine times in ten, but another choice of orbitals often changes a share by 10 to 60% of itself, and typically moves a centre by 0.1 eV, or by 0.3 for an early metal's d and 0.7 for a metal's p."}, "notes": ["Our DFT code projects the states on free atoms' orbitals, made orthogonal by Löwdin's method, and our own script averages over energy, so counts and shares are approximate.", "A shell's centre is the mean energy of the middle 80% of its filled states, over all its element's atoms, and its marks are the means around their 10% and 90% points. Its count includes its share of the bonds, so a formally empty shell has one too.", "What a shell has below the lowest energy that is counted, as in the 2s bands of N, O and F, is left out, so its count can be short.", "Energies are from the valence-band top, and states are counted down to −12 eV, or −17 for Te 5s. A shell may have gaps between its marks, so its centre is a mean and needn't be a level. Weight in a distant band can pull a mark far out, and the centre too.", "The shares of the highest filled and the lowest empty state are means over any states that are degenerate with them. Those within 0.3 eV can differ, since a flatter band nearby can outweigh that state.", "The rest of the states lies in shells that aren't named, such as most elements' outer s, or in no orbital, as between the atoms. Most metals' empty p shells aren't projected on, so their neighbours' counts and shares take in part of that weight.", "The d shell of Y is wide enough to take in part of the neighbours' states, so its weight in the filled states can be too high.", "These states are calculated without spin–orbit coupling, which would split Te 5p.", "The remaining notes are on the crystal's structure and ground state.", "The gap in r²SCAN is typically 20 to 30% too narrow, by our tests."], "structure": {"cell": {"a": 23.866, "b": 5.535, "c": 16.63, "beta": 133.95}, "sites": [["Na", "8f", 0.1648, 0.2126, 0.0682], ["Y", "4e", 0, 0.7508, 0.25], ["Y", "8f", 0.001, 0.2505, 0.0852], ["Te", "8f", 0.133, 0.2022, 0.6972], ["Te", "8f", 0.1355, 0.3027, 0.404], ["Cl", "4c", 0.25, 0.25, 0], ["Cl", "8f", 0.2484, 0.2449, 0.6672], ["O", "8f", 0.067, 0.0778, 0.7117], ["O", "8f", 0.0689, 0.4448, 0.5909], ["O", "8f", 0.0708, 0.4263, 0.2574], ["O", "8f", 0.074, 0.0517, 0.3864], ["O", "8f", 0.0847, 0.0174, 0.0769], ["O", "8f", 0.0864, 0.4815, 0.9274]], "relaxed_in": "r²SCAN", "starting_structure": "a calculated one from the Materials Project"}, "values": {"filled_shells": {"Y 4d": {"electrons_per_atom": 1.1, "centre_eV": -3.02, "lower_mark_eV": -5.2, "upper_mark_eV": -1.1}, "Te 5s": {"electrons_per_atom": 1.3, "centre_eV": -8.08, "lower_mark_eV": -9.4, "upper_mark_eV": -0.9}, "Te 5p": {"electrons_per_atom": 1.9, "centre_eV": -4.02, "lower_mark_eV": -5.1, "upper_mark_eV": -1.2}, "Cl 3p": {"electrons_per_atom": 5.7, "centre_eV": -1.18, "lower_mark_eV": -2.7, "upper_mark_eV": -0.5}, "O 2p": {"electrons_per_atom": 5.0, "centre_eV": -2.39, "lower_mark_eV": -5.0, "upper_mark_eV": -0.9}}, "shares_within_0.3_eV_of_the_valence_band_top_percent": {"Cl 3p": 40, "O 2p": 37, "Te 5s": 10, "Te 5p": 10, "Y 4d": 1, "the rest": 2}, "shares_within_0.3_eV_of_the_conduction_band_bottom_percent": {"Te 5p": 57, "O 2p": 18, "Y 4d": 8, "Cl 3p": 2, "the rest": 15}, "shares_of_the_highest_filled_state_percent": {"Cl 3p": 46, "O 2p": 31, "Te 5s": 11, "Te 5p": 10, "Y 4d": 1, "the rest": 2}, "shares_of_the_lowest_empty_state_percent": {"Te 5p": 59, "O 2p": 17, "Y 4d": 7, "the rest": 16}}, "ground_state": {"method": "r²SCAN", "program": "our DFT code", "energy_above_hull_meV_per_atom": 0, "magnetic_order": "none"}, "run_times": {"this_property": ["Our DFT code, r²SCAN single point with density of states (48 atoms, 5×5×5 k-mesh, 11×11×11 k-mesh for the density of states): 11 min on 16 vCPUs (AMD EPYC)."]}}